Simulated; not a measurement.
{"formula": "Pr2WC2", "space_group": "P4_2/mnm", "property": "orbital make-up of the electronic states", "method": {"name": "r²SCAN, with Löwdin's projections of the states", "program": "our DFT code", "known_error": "In our tests on 61 crystals, our DFT code and VASP agreed within 0.05 eV on a centre and 1 point on a share nine times in ten, but another choice of orbitals often changes a share by 10 to 60% of itself, and typically moves a centre by 0.1 eV, or by 0.3 for an early metal's d and 0.7 for a metal's p."}, "notes": ["Our DFT code projects the states on free atoms' orbitals, made orthogonal by Löwdin's method, and our own script averages over energy, so counts and shares are approximate.", "A shell's centre is the mean energy of the middle 80% of its filled states, over all its element's atoms, and its marks are the means around their 10% and 90% points. Its count includes its share of the bonds, so a formally empty shell has one too.", "Energies are from the Fermi level, and states are counted down to −17 eV. A shell may have gaps between its marks, so its centre is a mean and needn't be a level. Weight in a distant band can pull a mark far out, and the centre too.", "Densities of states are of both spins, and are converged to about 5%, except beside narrow peaks and in dips. Those at the Fermi level are averaged over about 0.1 eV, so beside a steep edge they take in its tail.", "The rest of the states lies in shells that aren't named, such as most elements' outer s, or in no orbital, as between the atoms. Most metals' empty p shells aren't projected on, so their neighbours' counts and shares take in part of that weight.", "The d shell of Pr is wide enough to take in part of the neighbours' states, so its weight in the filled states and at the Fermi level can be too high.", "These states are calculated without spin–orbit coupling, which would split W 5d.", "The remaining notes are on the crystal's structure and ground state.", "Pr is calculated as trivalent, with its 4f electrons held in the core, so their moment and levels are left out. Its PAW file is pslibrary's, regenerated with an added f projector that was set by agreement with VASP.", "The ground state's values with spin–orbit coupling are our DFT code's without it, plus the changes that VASP finds in r²SCAN, since our DFT code can't add it with our PAW files that hold 4f electrons in the core."], "structure": {"cell": {"a": 5.835, "c": 10.541}, "sites": [["Pr", "8j", 0.1956, 0.1956, 0.3433], ["W", "4f", 0.177, 0.177, 0], ["C", "4c", 0, 0.5, 0], ["C", "4e", 0, 0, 0.1389]], "relaxed_in": "r²SCAN", "starting_structure": "a calculated one from the Materials Project"}, "values": {"filled_shells": {"Pr 5d": {"electrons_per_atom": 2.2, "centre_eV": -2.43, "lower_mark_eV": null, "upper_mark_eV": -0.5}, "W 5d": {"electrons_per_atom": 4.6, "centre_eV": -3.28, "lower_mark_eV": null, "upper_mark_eV": -0.7}, "C 2p": {"electrons_per_atom": 3.1, "centre_eV": -3.4, "lower_mark_eV": -4.9, "upper_mark_eV": -1.9}}, "states_at_the_fermi_level_per_eV_per_atom": 0.52, "mean_states_per_eV_per_atom_in_ranges_from_the_fermi_level": {"−1.5 to 0 eV": 0.44, "−0.3 to 0 eV": 0.43, "0 to 0.3 eV": 0.47, "0 to 1.5 eV": 0.47}, "shares_at_the_fermi_level_percent": {"Pr 5d": 45, "W 5d": 30, "C 2p": 13, "the rest": 12}, "states_at_the_fermi_level_per_eV_per_atom_of_its_element": {"Pr 5d": 0.59, "W 5d": 0.79, "C 2p": 0.17}}, "ground_state": {"method": "r²SCAN", "program": "our DFT code", "energy_above_hull_meV_per_atom": 0, "magnetic_order_without_4f_moments": "none"}, "notes_on_the_results": {"notes": ["Part of Pr 5d lies far down, among the s bands, which pull its lower mark down to −7.6 eV, so that isn't given as a value.", "Part of W 5d lies far down, among the s bands, which pull its lower mark down to −7.9 eV, so that isn't given as a value.", "Within 1.5 eV of the Fermi level the density of states, per eV and atom and averaged over about 0.1 eV, is highest (0.64) at −1.15 eV. It stays above half of that from −1.33 to −0.63 eV. Within 1.5 eV of the Fermi level it is lowest (0.23) at −0.50 eV."]}, "run_times": {"this_property": ["Our DFT code, r²SCAN single point with density of states (20 atoms, 144 k-points, 847-point k-mesh for the density of states): 32 s on 16 vCPUs (AMD EPYC)."]}}